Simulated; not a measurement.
{"formula": "Zr2InC", "space_group": "P6_3/mmc", "property": "formation and cohesive energy", "units": {"formation energy": "eV per atom", "cohesive energy": "eV per atom"}, "notes": ["These energies are for 0 K, without zero-point motion, and without spin–orbit coupling unless their method names it.", "The starting structure is a calculated one from the Materials Project, with 8 atoms in the primitive cell.", "A method without structure_from relaxed the crystal itself. Its time sums all of its runs on this crystal, with any search of magnetic orders. A method with structure_from starts from that ground state, whose runs its time leaves out, and so does one with relaxed_again_from, which then relaxes the crystal by its own method. Runs on elements and free atoms, which many crystals share, are mostly left out too. Machines differ, so like runs' times can differ severalfold. K-points are counted before symmetry."], "calculated": {"the local density approximation": [{"method": "LDA", "program": "our DFT code", "notes": ["Its PAW files were made for PBE, and in tests two programs' LDA formation energies typically differed by 0.01 eV per atom, and by 0.02 in oxides."], "values": {"formation energy": -0.787}, "vCPU_hours": 0.1, "longest_run": "Our DFT code, LDA single point (8 atoms, 900 k-points): 24 s on 4 vCPUs (Intel Xeon)"}], "GGAs": [{"method": "BLYP", "program": "our DFT code", "values": {"formation energy": -0.673}, "vCPU_hours": 0.15, "longest_run": "Our DFT code, BLYP single point with band energies (8 atoms, 432 k-points, bands at 144 k-points): 41 s on 4 vCPUs (Intel Xeon)"}, {"method": "PBE", "program": "our DFT code", "values": {"formation energy": -0.726}, "vCPU_hours": 0.097, "longest_run": "Our DFT code, PBE single point with band energies (8 atoms, 432 k-points, bands at 148 k-points): 33 s on 4 vCPUs (Intel Xeon)"}, {"method": "PBEsol", "program": "our DFT code", "values": {"formation energy": -0.782}, "vCPU_hours": 0.12, "longest_run": "Our DFT code, PBEsol single point with band energies (8 atoms, 432 k-points, bands at 150 k-points): 34 s on 4 vCPUs (Intel Xeon)"}, {"method": "revPBE", "program": "our DFT code", "values": {"formation energy": -0.704}, "vCPU_hours": 0.11, "longest_run": "Our DFT code, revPBE single point with band energies (8 atoms, 432 k-points, bands at 144 k-points): 35 s on 4 vCPUs (Intel Xeon)"}, {"method": "RPBE", "program": "our DFT code", "values": {"formation energy": -0.696}, "vCPU_hours": 0.15, "longest_run": "Our DFT code, RPBE relaxation (8 atoms, 363 k-points, 6 steps): 30 s on 4 vCPUs (Intel Xeon)"}], "GGAs with dispersion forces": [{"method": "BEEF-vdW", "program": "VASP 6.6.1", "values": {"formation energy": -0.695}}, {"method": "optB86b-vdW", "program": "VASP 6.6.1", "values": {"formation energy": -0.78}}, {"method": "optB88-vdW", "program": "VASP 6.6.1", "values": {"formation energy": -0.763}}, {"method": "PBE+D3", "program": "our DFT code", "values": {"formation energy": -0.759}, "vCPU_hours": 0.12, "longest_run": "Our DFT code, PBE+D3 single point with band energies (8 atoms, 432 k-points, bands at 150 k-points): 34 s on 4 vCPUs (Intel Xeon)", "notes_on_the_results": {"notes": ["Its formation energy is from hcp Zr (space group P6_3/mmc), fcc In (space group Fm-3m, not its usual form) and graphite (space group P6_3/mmc)."]}}, {"method": "rev-vdW-DF2", "program": "VASP 6.6.1", "values": {"formation energy": -0.773}}, {"method": "revPBE+D3", "program": "our DFT code", "values": {"formation energy": -0.771}, "vCPU_hours": 0.13, "longest_run": "Our DFT code, revPBE+D3 relaxation (8 atoms, 363 k-points, 6 steps): 28 s on 4 vCPUs (Intel Xeon)", "notes_on_the_results": {"notes": ["Its formation energy is from hcp Zr (space group P6_3/mmc), fcc In (space group Fm-3m, not its usual form) and graphite (space group P6_3/mmc)."]}}, {"method": "rVV10", "program": "VASP 6.6.1", "values": {"formation energy": -0.663}, "notes_on_the_results": {"notes": ["Its formation energy is from hcp Zr (space group P6_3/mmc), fcc In (space group Fm-3m, not its usual form) and graphite (space group P6_3/mmc)."]}}, {"method": "vdW-DF-cx", "program": "VASP 6.6.1", "values": {"formation energy": -0.798}}, {"method": "vdW-DF2", "program": "VASP 6.6.1", "values": {"formation energy": -0.602}}, {"method": "vdW-DF3-opt2", "program": "VASP 6.6.1", "values": {"formation energy": -0.777}}], "meta-GGAs": [{"method": "LAK", "program": "VASP 6.6.1", "values": {"formation energy": -0.761}}, {"method": "MS2", "program": "VASP 6.6.1", "values": {"formation energy": -0.78}}, {"method": "revTPSS", "program": "VASP 6.6.1", "notes": ["In our tests this functional took one or more elements, which it isn't run on, to energies that seem too low by over 0.1 eV per atom. A compound could do the same."], "values": {"formation energy": -0.817}}, {"method": "r²SCAN", "program": "our DFT code", "values": {"formation energy": -0.832, "cohesive energy": 6.18}, "vCPU_hours": 0.079, "longest_run": "Our DFT code, r²SCAN single point with band energies (8 atoms, 432 k-points, bands at 148 k-points): 16 s on 4 vCPUs (AMD EPYC)", "notes_on_the_results": {"notes": ["Its formation energy is from ω-Zr (space group P6/mmm, lower in r²SCAN than its usual form), tetragonal In (space group I4/mmm) and graphite (space group P6_3/mmc)."]}}, {"method": "r²SCAN", "program": "VASP 6.6.1", "values": {"formation energy": -0.832, "cohesive energy": 6.17}, "notes_on_the_results": {"notes": ["Its formation energy is from ω-Zr (space group P6/mmm, lower in r²SCAN than its usual form), tetragonal In (space group I4/mmm) and graphite (space group P6_3/mmc)."]}}, {"method": "r²SCAN+D3", "program": "our DFT code", "values": {"formation energy": -0.844}, "vCPU_hours": 0.18, "longest_run": "Our DFT code, r²SCAN+D3 single point with band energies (8 atoms, 432 k-points, bands at 150 k-points): 42 s on 4 vCPUs (Intel Xeon)", "notes_on_the_results": {"notes": ["Its formation energy is from ω-Zr (space group P6/mmm; r²SCAN+D3 puts this form 16 meV per atom lower than hcp Zr), fcc In (space group Fm-3m, not its usual form) and graphite (space group P6_3/mmc)."]}}, {"method": "r²SCAN+D4", "program": "our DFT code", "values": {"formation energy": -0.841}, "vCPU_hours": 0.16, "longest_run": "Our DFT code, r²SCAN+D4 single point with band energies (8 atoms, 432 k-points, bands at 150 k-points): 31 s on 4 vCPUs (Intel Xeon)", "notes_on_the_results": {"notes": ["Its formation energy is from ω-Zr (space group P6/mmm; r²SCAN+D4 puts this form 13 meV per atom lower than hcp Zr), fcc In (space group Fm-3m, not its usual form) and graphite (space group P6_3/mmc)."]}}, {"method": "r²SCAN+rVV10", "program": "our DFT code", "values": {"formation energy": -0.849, "cohesive energy": 6.43}, "vCPU_hours": 0.13, "longest_run": "Our DFT code, r²SCAN+rVV10 single point (8 atoms, 98 k-points, spin-polarised): 19 s on 4 vCPUs (Intel Xeon)", "notes_on_the_results": {"notes": ["Its formation energy is from ω-Zr (space group P6/mmm, lower in r²SCAN+rVV10 than its usual form), fcc In (space group Fm-3m) and graphite (space group P6_3/mmc)."]}}, {"method": "SCAN", "program": "VASP 6.6.1", "values": {"formation energy": -0.851}}], "hybrid functionals": [{"method": "B3LYP", "program": "our DFT code", "values": {"formation energy": -0.788}, "vCPU_hours": 0.65, "longest_run": "Our DFT code, B3LYP relaxation (8 atoms, 128 k-points, 5 steps): 2.1 min on 16 vCPUs (AMD EPYC)"}, {"method": "HSE06", "program": "our DFT code", "values": {"formation energy": -0.85}, "vCPU_hours": 0.54, "longest_run": "Our DFT code, HSE06 relaxation (8 atoms, 128 k-points, 6 steps): 1.7 min on 16 vCPUs (AMD EPYC)"}, {"method": "HSE06+D3", "program": "our DFT code", "values": {"formation energy": -0.886}, "vCPU_hours": 0.61, "longest_run": "Our DFT code, HSE06+D3 relaxation (8 atoms, 128 k-points, 6 steps): 1.8 min on 16 vCPUs (AMD EPYC)", "notes_on_the_results": {"notes": ["Its formation energy is from ω-Zr (space group P6/mmm; HSE06+D3 puts this form 19 meV per atom lower than hcp Zr), fcc In (space group Fm-3m, not its usual form) and graphite (space group P6_3/mmc)."]}}, {"method": "HSEsol", "program": "our DFT code", "values": {"formation energy": -0.879}, "vCPU_hours": 0.68, "longest_run": "Our DFT code, HSEsol relaxation (8 atoms, 128 k-points, 7 steps): 2.2 min on 16 vCPUs (AMD EPYC)"}, {"method": "PBE0", "program": "our DFT code", "values": {"formation energy": -0.858}, "vCPU_hours": 0.91, "longest_run": "Our DFT code, PBE0 relaxation (8 atoms, 128 k-points, 8 steps): 3.1 min on 16 vCPUs (AMD EPYC)"}, {"method": "r²SCAN0", "program": "our DFT code", "values": {"formation energy": -0.913}, "vCPU_hours": 1.4, "longest_run": "Our DFT code, r²SCAN0 relaxation (8 atoms, 128 k-points, 7 steps): 4.9 min on 16 vCPUs (Intel Xeon)"}, {"method": "r²SCANh", "program": "our DFT code", "values": {"formation energy": -0.867}, "vCPU_hours": 1.4, "longest_run": "Our DFT code, r²SCANh relaxation (8 atoms, 128 k-points, 6 steps): 4.8 min on 16 vCPUs (AMD EPYC)"}]}, "without_a_value": [{"methods": ["AM05 in VASP"], "why": "It gave no result. The electrons did not reach self-consistency."}, {"methods": ["OFR2 in VASP"], "why": "Our set-up doesn't run it."}]}